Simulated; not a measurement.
{"formula": "LaRuF6", "space_group": "Fm-3m", "property": "effective masses", "method": {"name": "r²SCAN without spin–orbit coupling or phonons, as the bare bands' conductivity masses, averaged over each edge's carriers at 300 K", "program": "The DFT code and BoltzTraP2 26.3.1"}, "notes": ["The distance to the next band is the least at one k-point, among the states within 0.1 eV of the edge.", "The masses are averaged over magnetic domains.", "The moments are held in their order, which a real crystal may have lost at 300 K. Another order, even of nearly the same energy, can halve or double a heavy mass.", "Values are capped at 50 mₑ. A heavier mass is only rough, and the interpolation's noise can make it far too light.", "The remaining notes are on the crystal's structure and ground state.", "r²SCAN can choose the wrong magnetic order, or give one to a crystal that really has none."], "caution": "Some of these results are doubtful; see the notes after them.", "values": {"electron_mass_mₑ": "over 50", "electron_density_of_states_mass_mₑ": 23, "effective_density_of_conduction_states_at_300_K_per_cm3": 2.8e+21, "distance_to_the_next_conduction_band_of_its_spin_eV": 1.33, "hole_mass_mₑ": 12, "hole_density_of_states_mass_mₑ": 11, "effective_density_of_valence_states_at_300_K_per_cm3": 9.1e+20, "distance_to_the_next_valence_band_of_its_spin_eV": 0.0}, "structure": {"cell": {"a": 8.636}, "sites": [["La", "4a", 0, 0, 0], ["Ru", "4b", 0.5, 0.5, 0.5], ["F", "24e", 0.2693, 0, 0]], "relaxed_in": "r²SCAN", "starting_structure": "a calculated one from the Alexandria database"}, "ground_state": {"method": "r²SCAN", "program": "dft", "energy_above_hull_meV_per_atom": 116, "magnetic_order": "antiferromagnetic"}, "notes_on_the_results": {"notes": ["Electrons: 70 mₑ in all directions. Their density-of-states mass, with all bands and valleys, is 23.3 mₑ. At the edge's own wavevector, the next band of its spin lies 1.35 eV higher. Among the states within 0.1 eV of the edge, that vertical distance falls to about 1.33 eV.", "The gap of these bands, 0.81 eV, is well under HSE06's, 2.68, so their edges may be other states than the real ones, or have other shapes.", "The magnetic cell is twice as large as the crystal's primitive cell. That folds the bands, so the next band can be the same one, brought from another wavevector.", "The remaining notes are on the crystal's structure and ground state.", "A distortion to a lower symmetry shifts atoms by up to 0.03 Å, which is averaged out in the structure that is given.", "Without a U, the gap in r²SCAN of a compound with moments on an open d shell can be several times too narrow.", "The ground state leaves out spin–orbit coupling, which is strong on Ru, and can change or remove the moments, and with them the order and any gap."], "on_the_method": {"known_error": "We have no test on magnets or on bands as narrow as its electrons' and holes', whose masses depend strongly on the functional, and whose real carriers often hop as small polarons."}}, "run_times": {"this_property": ["r²SCAN single point with band energies, 5 runs (16 atoms, 108 k-points, spin-polarised): from 9 s (bands at 1 k-point) to 41 s (bands at 320 k-points) on 16 vCPUs (AMD EPYC), summing to 2.1 min.", "BoltzTraP2, band interpolation and Boltzmann transport (16 atoms, 10 bands, 160 irreducible k-points): 4 s on 4 vCPUs (AMD EPYC).", "Together these used 33 vCPU-minutes."]}}